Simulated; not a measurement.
{"formula": "Cs2Li2NpSe4", "space_group": "C2/m", "property": "altermagnetism and spin splitting", "method": {"name": "r²SCAN+rVV10", "program": "dft", "known_error": "Its classing of a given order agreed with a second analysis for all 137 antiferromagnets in our tests, so it is as sure as the calculated order and structure."}, "notes": ["These values belong to the calculated collinear order, which may well not be the real one, and another order would have others.", "The values leave out spin–orbit coupling.", "The remaining notes are on the crystal's structure and ground state.", "A partly filled 5f shell has several states in r²SCAN, and a calculation can end in one that is up to 0.1 eV per atom above the lowest, with another gap and another ranking of the magnetic orders.", "The moments on neptunium are the spins alone, without the orbital moment, which opposes the spin and is usually as large or larger. The real moments on neptunium, and their order, may be quite different, or they may vanish.", "r²SCAN puts the filled 5f levels of neptunium too high and the empty ones too low, so the real gap may be much wider than r²SCAN's.", "With spin–orbit coupling a gap in r²SCAN+rVV10 is usually too narrow, so it needn't be nearer the real one than the gap without.", "r²SCAN+rVV10 can choose the wrong magnetic order, or give one to a crystal that really has none."], "values": {"is_altermagnet": false, "largest_spin_moment_within_a_sphere_μB": 3.06}, "structure": {"cell": {"a": 15.595, "b": 4.297, "c": 8.198, "beta": 108.74}, "sites": [["Cs", "4i", 0.1391, 0, 0.5624], ["Li", "4i", 0.3191, 0, 0.0147], ["Np", "2a", 0, 0, 0], ["Se", "4i", 0.1896, 0, 0.1528], ["Se", "4i", 0.4826, 0, 0.2206]], "relaxed_in": "r²SCAN+rVV10", "starting_structure": "a calculated one from the Alexandria database"}, "ground_state": {"method": "r²SCAN+rVV10", "program": "dft", "energy_above_hull_meV_per_atom": 0, "magnetic_order": "antiferromagnetic"}, "notes_on_the_results": {"notes": ["In the calculated order, spins are opposed in all of the Np–Np pairs at 4.30 Å. The real crystal's pattern can be another.", "It isn't an altermagnet, since a translation takes one spin's atoms to the other's, which makes the two spins' bands the same at every k-point. None of the orders that were searched is one."]}}